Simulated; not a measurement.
{"formula": "SiH2", "space_group": "P2_1/m", "property": "effective masses", "method": {"name": "r²SCAN+rVV10 without spin–orbit coupling or phonons, as the bare bands' conductivity masses, averaged over each edge's carriers at 300 K", "program": "The DFT code and BoltzTraP2 26.3.1", "known_error": "We have no test on crystals of molecules, whose masses depend strongly on the functional, and whose real carriers often hop as small polarons."}, "notes": ["A carrier's mass is the harmonic mean over directions.", "The distance to the next band is the least at one k-point, among the states within 0.1 eV of the edge.", "Coordinates of k are in the reciprocal axes of the conventional cell.", "The remaining notes are on the crystal's structure and ground state.", "In a crystal of molecules, the gap in r²SCAN+rVV10 was typically 35 to 45% narrower than by G₀W₀ in our tests."], "values": {"electron_mass_mₑ": 1.3, "electron_masses_by_direction_mₑ": {"at 10° from a": 0.73, "along b": 1.8, "at 10° from the normal to the ab plane": 2.9}, "electron_density_of_states_mass_mₑ": 1.5, "effective_density_of_conduction_states_at_300_K_per_cm3": 4.5e+19, "conduction_bottom_at": "zone-boundary point k = (0, 0, 0.5)", "distance_to_the_next_conduction_band_eV": 0.02, "hole_mass_mₑ": 1.2, "hole_masses_by_direction_mₑ": {"at 2° from [101]": 0.67, "along b": 1.1, "at 19° from [10−1]": 23}, "hole_density_of_states_mass_mₑ": 2.5, "effective_density_of_valence_states_at_300_K_per_cm3": 9.7e+19, "valence_top_at": "Γ", "distance_to_the_next_valence_band_eV": 0.15}, "structure": {"cell": {"a": 4.654, "b": 12.96, "c": 6.692, "beta": 97.44}, "sites": [["Si", "2e", 0.0597, 0.25, 0.4308], ["Si", "4f", 0.1869, 0.6032, 0.7085], ["Si", "4f", 0.4555, 0.6591, 1.0117], ["H", "2e", 0.1004, 0.25, 0.6554], ["H", "2e", 0.3562, 0.25, 0.3669], ["H", "4f", -0.0191, 0.5185, 0.7385], ["H", "4f", 0.2395, 0.1221, 0.9792], ["H", "4f", 0.3383, 0.6179, 0.1926], ["H", "4f", 0.391, 0.5654, 0.5712]], "relaxed_in": "r²SCAN+rVV10", "starting_structure": "a calculated one from the Materials Project"}, "ground_state": {"method": "r²SCAN+rVV10", "program": "dft", "energy_above_hull_meV_per_atom": 51, "magnetic_order": "none"}, "run_times": {"this_property": ["r²SCAN+rVV10 single point with band energies, 6 runs (30 atoms, 24 k-points): from 9 s (bands at 52 k-points) to 19 s (bands at 320 k-points) on 16 vCPUs (AMD EPYC), summing to 84 s.", "r²SCAN+rVV10 single point with band energies (30 atoms, 24 k-points, bands at 1 k-point): 10 s on 4 vCPUs (AMD EPYC).", "BoltzTraP2, band interpolation and Boltzmann transport (30 atoms, 6 bands, 702 irreducible k-points): 32 s on 4 vCPUs (AMD EPYC).", "Together these used 25 vCPU-minutes."]}}